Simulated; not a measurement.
{"series": "Al0.67Sc0.33N with 8 Y on cation sites, in a cell of 48 formula units, as a film", "what_changes": "the strain", "about": "These values are gathered from the members' own records, and the series may have further members that aren't given here. A pair of members is compared in the methods that have both. The methods disagree on it if two put it in opposite orders, each by more than any stated margin, and it's otherwise too close to tell if one is within that margin. Signs are counted likewise. A percentage is null where the mean size is within the margin. Agreement between methods doesn't show that they're right.", "quantities": [{"quantity": "the wurtzite phase's gap, in eV", "methods_and_checks": ["DFT, from structures that the learned potential PET-MAD proposed. Each semilocal functional has its own relaxations, and any other method is a single point on those of r²SCAN+rVV10. A film is a bulk cell, strained from its own composition's stress-free wurtzite phase. The gap counts a defect's level. The nearest checks against measurements follow. The HSE06 gap, against AlScN, AlBN, AlYN and ZnMgO films: 12% off on 13 values (mark 10%); the changes are 39% off; 7 of 8 go the right way. This missed our marks."], "members": [{"member": "-3%", "r²SCAN+rVV10": 3.25, "r²SCAN": 3.28, "PBEsol": 2.84, "LDA": 2.81, "HSE06": 4.11}, {"member": "-2%", "r²SCAN+rVV10": 3.23, "r²SCAN": 3.26, "PBEsol": 2.82, "LDA": 2.78, "HSE06": 4.08}, {"member": "-1%", "r²SCAN+rVV10": 3.19, "r²SCAN": 3.23, "PBEsol": 2.77, "LDA": 2.72, "HSE06": 4.04}, {"member": "0%", "r²SCAN+rVV10": 3.12, "r²SCAN": 3.17, "PBEsol": 2.64, "LDA": 2.53, "HSE06": 3.97}, {"member": "1%", "r²SCAN+rVV10": 2.91, "r²SCAN": 3.01, "PBEsol": 2.32, "LDA": 2.18, "HSE06": 3.7}, {"member": "2%", "r²SCAN+rVV10": 2.6, "r²SCAN": 2.72, "PBEsol": 1.98, "LDA": 1.83, "HSE06": 3.38}, {"member": "3%", "r²SCAN+rVV10": 2.31, "r²SCAN": 2.43, "PBEsol": 1.66, "LDA": 1.53, "HSE06": 3.08}], "agreement": {"margin": 0.03, "all methods": {"on_each_member's_sign": {"agree": 7, "disagree": 0}, "on_each_pair's_order": {"agree": 19, "disagree": 0, "too_close_to_tell": 2}}, "r²SCAN against r²SCAN+rVV10": {"on_each_member's_sign": {"agree": 7, "disagree": 0}, "on_each_pair's_order": {"agree": 19, "disagree": 0, "too_close_to_tell": 2}, "mean_difference": 0.07, "mean_absolute_difference_as_percent_of_the_mean_size": 2.4, "mean_absolute_difference_in_changes_between_members_as_percent_of_their_mean_size": 11.7}, "PBEsol against r²SCAN+rVV10": {"on_each_member's_sign": {"agree": 7, "disagree": 0}, "on_each_pair's_order": {"agree": 20, "disagree": 0, "too_close_to_tell": 1}, "mean_difference": -0.511, "mean_absolute_difference_as_percent_of_the_mean_size": 17.4, "mean_absolute_difference_in_changes_between_members_as_percent_of_their_mean_size": 30.0}, "LDA against r²SCAN+rVV10": {"on_each_member's_sign": {"agree": 7, "disagree": 0}, "on_each_pair's_order": {"agree": 20, "disagree": 0, "too_close_to_tell": 1}, "mean_difference": -0.604, "mean_absolute_difference_as_percent_of_the_mean_size": 20.5, "mean_absolute_difference_in_changes_between_members_as_percent_of_their_mean_size": 44.0}, "HSE06 against r²SCAN+rVV10": {"on_each_member's_sign": {"agree": 7, "disagree": 0}, "on_each_pair's_order": {"agree": 20, "disagree": 0, "too_close_to_tell": 1}, "mean_difference": 0.821, "mean_absolute_difference_as_percent_of_the_mean_size": 27.9, "mean_absolute_difference_in_changes_between_members_as_percent_of_their_mean_size": 10.8}}}, {"quantity": "the barrier to uniform reversal by the layered hexagonal structure, in meV per formula unit", "methods_and_checks": ["DFT, from structures that the learned potential PET-MAD proposed. Each semilocal functional has its own relaxations, and any other method is a single point on those of r²SCAN+rVV10. A film is a bulk cell, strained from its own composition's stress-free wurtzite phase. A barrier is its top over the starting state, so it leaves out the larger climb from any lower structure on the way. Barriers have no measured values. The nearest checks against measurements follow, for r²SCAN+rVV10. The steepest slope of a uniform reversal's energy against its polarisation, in stress-free cells, against alloy films' coercive fields: 4.0 times as large on 9 values (mark 50%). This missed our marks. In clamped AlScN it's 6 times. Films switch by nuclei and moving walls. That slope's relative changes, against those of coercive fields: the changes are 39% off; 12 of 14 go the right way. This met our marks."], "members": [{"member": "-3%", "r²SCAN+rVV10": 328.6, "r²SCAN": 351.0, "PBEsol": 270.3, "LDA": 255.9, "HSE06": 335.4}, {"member": "-2%", "r²SCAN+rVV10": 276.5, "r²SCAN": 294.8, "PBEsol": 224.3, "LDA": 211.8, "HSE06": 279.7}, {"member": "-1%", "r²SCAN+rVV10": 224.8, "r²SCAN": 239.2, "PBEsol": 177.9, "LDA": 167.8, "HSE06": 223.5}, {"member": "0%", "r²SCAN+rVV10": 174.9, "r²SCAN": 187.8, "PBEsol": 132.1, "LDA": 123.7, "HSE06": 172.0}, {"member": "1%", "r²SCAN+rVV10": 131.5, "r²SCAN": 143.6, "PBEsol": 93.0, "LDA": 85.5, "HSE06": 128.9}, {"member": "2%", "r²SCAN+rVV10": 95.3, "r²SCAN": 106.3, "PBEsol": 61.7, "LDA": 55.3, "HSE06": 93.0}, {"member": "3%", "note": "Its own record lists a doubt. In PBEsol, the reversed state of the route by the layered hexagonal structure had 1 of its 24 columns turn back. In LDA, the reversed state of the route by the layered hexagonal structure had 1 of its 24 columns turn back.", "r²SCAN+rVV10": 65.5, "r²SCAN": 75.2, "HSE06": 63.6}], "agreement": {"margin": 2.0, "all methods": {"on_each_member's_sign": {"agree": 7, "disagree": 0}, "on_each_pair's_order": {"agree": 21, "disagree": 0}}, "r²SCAN against r²SCAN+rVV10": {"on_each_member's_sign": {"agree": 7, "disagree": 0}, "on_each_pair's_order": {"agree": 21, "disagree": 0}, "mean_difference": 14.4, "mean_absolute_difference_as_percent_of_the_mean_size": 7.8, "mean_absolute_difference_in_changes_between_members_as_percent_of_their_mean_size": 4.4}, "HSE06 against r²SCAN+rVV10": {"on_each_member's_sign": {"agree": 7, "disagree": 0}, "on_each_pair's_order": {"agree": 21, "disagree": 0}, "mean_difference": -0.143, "mean_absolute_difference_as_percent_of_the_mean_size": 1.6, "mean_absolute_difference_in_changes_between_members_as_percent_of_their_mean_size": 3.3}, "PBEsol against r²SCAN+rVV10": {"on_each_member's_sign": {"agree": 6, "disagree": 0}, "on_each_pair's_order": {"agree": 15, "disagree": 0}, "mean_difference": -45.4, "mean_absolute_difference_as_percent_of_the_mean_size": 22.1, "mean_absolute_difference_in_changes_between_members_as_percent_of_their_mean_size": 10.2}, "LDA against r²SCAN+rVV10": {"on_each_member's_sign": {"agree": 6, "disagree": 0}, "on_each_pair's_order": {"agree": 15, "disagree": 0}, "mean_difference": -55.3, "mean_absolute_difference_as_percent_of_the_mean_size": 26.9, "mean_absolute_difference_in_changes_between_members_as_percent_of_their_mean_size": 13.6}}}, {"quantity": "the barrier on the lowest free path found, in meV per formula unit", "methods_and_checks": ["DFT, from structures that the learned potential PET-MAD proposed. Each semilocal functional has its own relaxations, and any other method is a single point on those of r²SCAN+rVV10. A film is a bulk cell, strained from its own composition's stress-free wurtzite phase. A barrier is its top over the starting state, so it leaves out the larger climb from any lower structure on the way. On a free path the rows of atoms needn't reverse in step, so its barrier depends on the cell's size. The main method is r²SCAN+rVV10. The other methods have only the saddle that is highest in the main one. Barriers have no measured values. The nearest checks against measurements follow, for r²SCAN+rVV10. The steepest slope of a uniform reversal's energy against its polarisation, in stress-free cells, against alloy films' coercive fields: 4.0 times as large on 9 values (mark 50%). This missed our marks. In clamped AlScN it's 6 times. Films switch by nuclei and moving walls. That slope's relative changes, against those of coercive fields: the changes are 39% off; 12 of 14 go the right way. This met our marks."], "members": [{"member": "-3%", "r²SCAN+rVV10": 57.8, "r²SCAN": 55.3, "PBEsol": 54.8, "LDA": 56.7, "HSE06": 53.5}, {"member": "-2%", "r²SCAN+rVV10": 55.1, "r²SCAN": 53.0, "PBEsol": 51.8, "LDA": 53.3, "HSE06": 51.3}, {"member": "-1%", "r²SCAN+rVV10": 51.1, "r²SCAN": 49.6, "PBEsol": 47.4, "LDA": 48.2, "HSE06": 47.9}, {"member": "0%", "r²SCAN+rVV10": 45.6, "r²SCAN": 44.9, "PBEsol": 40.9, "LDA": 40.6, "HSE06": 43.1}, {"member": "1%", "r²SCAN+rVV10": 38.5, "r²SCAN": 38.8, "PBEsol": 33.0, "LDA": 31.9, "HSE06": 36.7}, {"member": "2%", "r²SCAN+rVV10": 30.0, "r²SCAN": 30.6, "PBEsol": 24.9, "LDA": 24.0, "HSE06": 28.9}, {"member": "3%", "r²SCAN+rVV10": 22.7, "r²SCAN": 23.3, "PBEsol": 18.0, "LDA": 17.1, "HSE06": 21.9}], "agreement": {"margin": 2.0, "all methods": {"on_each_member's_sign": {"agree": 7, "disagree": 0}, "on_each_pair's_order": {"agree": 21, "disagree": 0}}, "r²SCAN against r²SCAN+rVV10": {"on_each_member's_sign": {"agree": 7, "disagree": 0}, "on_each_pair's_order": {"agree": 21, "disagree": 0}, "mean_difference": -0.757, "mean_absolute_difference_as_percent_of_the_mean_size": 2.8, "mean_absolute_difference_in_changes_between_members_as_percent_of_their_mean_size": 9.8}, "PBEsol against r²SCAN+rVV10": {"on_each_member's_sign": {"agree": 7, "disagree": 0}, "on_each_pair's_order": {"agree": 21, "disagree": 0}, "mean_difference": -4.29, "mean_absolute_difference_as_percent_of_the_mean_size": 10.0, "mean_absolute_difference_in_changes_between_members_as_percent_of_their_mean_size": 7.2}, "LDA against r²SCAN+rVV10": {"on_each_member's_sign": {"agree": 7, "disagree": 0}, "on_each_pair's_order": {"agree": 21, "disagree": 0}, "mean_difference": -4.14, "mean_absolute_difference_as_percent_of_the_mean_size": 9.6, "mean_absolute_difference_in_changes_between_members_as_percent_of_their_mean_size": 16.4}, "HSE06 against r²SCAN+rVV10": {"on_each_member's_sign": {"agree": 7, "disagree": 0}, "on_each_pair's_order": {"agree": 21, "disagree": 0}, "mean_difference": -2.5, "mean_absolute_difference_as_percent_of_the_mean_size": 5.8, "mean_absolute_difference_in_changes_between_members_as_percent_of_their_mean_size": 10.3}}}, {"quantity": "the polarisation that reverses by the layered hexagonal structure, in μC/cm²", "methods_and_checks": ["DFT, from structures that the learned potential PET-MAD proposed. Each semilocal functional has its own relaxations, and any other method is a single point on those of r²SCAN+rVV10. A film is a bulk cell, strained from its own composition's stress-free wurtzite phase. The nearest checks against measurements follow, for r²SCAN+rVV10. The polarisation, against the remanent one of AlScN, AlBN, AlYN, AlGdN, GaScN and ZnMgO films: 7% off on 15 values (mark 10%); the changes are 37% off; 6 of 6 go the right way. This met our marks."], "members": [{"member": "-3%", "r²SCAN+rVV10": 111.1, "r²SCAN": 111.9, "PBEsol": 109.0, "LDA": 109.0}, {"member": "-2%", "r²SCAN+rVV10": 104.4, "r²SCAN": 105.5, "PBEsol": 101.9, "LDA": 101.3}, {"member": "-1%", "r²SCAN+rVV10": 97.2, "r²SCAN": 98.6, "PBEsol": 94.1, "LDA": 92.9}, {"member": "0%", "r²SCAN+rVV10": 89.5, "r²SCAN": 91.4, "PBEsol": 85.5, "LDA": 83.8}, {"member": "1%", "r²SCAN+rVV10": 81.4, "r²SCAN": 83.7, "PBEsol": 76.2, "LDA": 73.9}, {"member": "2%", "r²SCAN+rVV10": 72.8, "r²SCAN": 75.6, "PBEsol": 66.2, "LDA": 63.4}, {"member": "3%", "note": "Its own record lists a doubt. In PBEsol, the reversed state of the route by the layered hexagonal structure had 1 of its 24 columns turn back. In LDA, the reversed state of the route by the layered hexagonal structure had 1 of its 24 columns turn back.", "r²SCAN+rVV10": 64.0, "r²SCAN": 67.0}], "agreement": {"margin": 0.3, "all methods": {"on_each_member's_sign": {"agree": 7, "disagree": 0}, "on_each_pair's_order": {"agree": 21, "disagree": 0}}, "r²SCAN against r²SCAN+rVV10": {"on_each_member's_sign": {"agree": 7, "disagree": 0}, "on_each_pair's_order": {"agree": 21, "disagree": 0}, "mean_difference": 1.9, "mean_absolute_difference_as_percent_of_the_mean_size": 2.1, "mean_absolute_difference_in_changes_between_members_as_percent_of_their_mean_size": 4.9}, "PBEsol against r²SCAN+rVV10": {"on_each_member's_sign": {"agree": 6, "disagree": 0}, "on_each_pair's_order": {"agree": 15, "disagree": 0}, "mean_difference": -3.92, "mean_absolute_difference_as_percent_of_the_mean_size": 4.2, "mean_absolute_difference_in_changes_between_members_as_percent_of_their_mean_size": 11.7}, "LDA against r²SCAN+rVV10": {"on_each_member's_sign": {"agree": 6, "disagree": 0}, "on_each_pair's_order": {"agree": 15, "disagree": 0}, "mean_difference": -5.35, "mean_absolute_difference_as_percent_of_the_mean_size": 5.8, "mean_absolute_difference_in_changes_between_members_as_percent_of_their_mean_size": 19.1}}}]}